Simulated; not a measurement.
{"step": "TiF4* → TiF3* + F*", "face": "TiN(100)", "about": "Part of a network of reactions for the thermal atomic layer deposition of TiN on itself. The slab was cut from the crystal at rev-vdW-DF2's lattice (a = 4.230 Å), and is 6.4 Å thick, with its lowest 50% of atoms held and N and Ti outermost. In rev-vdW-DF2 it had the lowest surface energy of 6 endings with the film's own formula, of 6 low-index faces that aren't polar, each in its smallest cell. In rev-vdW-DF2's tests of this slab with Cl, CO and an adatom, a finer k-mesh than the energies' moved an energy of adsorption by up to 0.03 eV (1.4%), a wider cell (where the site was the same) by 0.010 eV (0.5%), and more held layers by 0.12 eV (6.2%), where the percentages are of those energies' mean size. Its low work function can bring the program's warning of density in the vacuum, but 7.5 Å more vacuum moved the energies of NH₃, NH₂ and Br by under 0.001 eV (0.1% of their binding). Vibrations are taken on a rigid slab, so by the reduced mass the stretch of a bond to one of its N, other than H's, can be a quarter or more too low.", "method": "Plane-wave PAW DFT in our DFT code. rev-vdW-DF2 made the structures and vibrations, from starts that learned potentials proposed, and r²SCAN+rVV10, optB88-vdW and RPBE are single points on those structures. optB88-vdW is close kin to rev-vdW-DF2, so their agreement shows little, and RPBE has no dispersion, so it binds large fragments too weakly. A star marks what is adsorbed. Each fragment is alone in its cell on a clean face, where a film that grows is crowded and rough. Energies are electronic, with no zero-point energy unless they say so. The slab is Ti48N48, with its lowest 48 atoms held, in a cell of 1.07 nm² by 22.5 Å, with a dipole correction. Its k-mesh is 2×2 shifted for structures and 3×3 for energies, which are extrapolated from a Gaussian smearing of 0.2 eV. Each energy had a search for lower electronic states. rev-vdW-DF2's also tested for a magnet, and the other methods have spin only where it found one. Wavenumbers are with the slab held still, so by the reduced mass the stretch of a bond to one of its atoms is too low, by up to about half where that atom is much the lighter. Reactants and products are each at their lowest found, and apart, from runs that aren't among those timed here. For a metal complex that any cycle doses, a whole silane, H2, O2, O3 and N2O, that is only among the forms in which it lands from the gas. Free molecules and solids were relaxed in rev-vdW-DF2 too, in cells and meshes of their own, and each method has one cutoff for them and the slab. Atoms count as bonded within 1.22 times the sum of their covalent radii plus 0.1 Å, and hollows of different stacking aren't told apart.", "search": "The learned potential PET-MAD began 18 scans and 40 guesses with the bonds half made, and refined the lowest, which it also tried at 24 other places. Another learned potential climbed from 32 copies of the lowest tops. DFT tried 3 of the lowest paths, and a lower one may exist. Moves between sites and conformers are taken to be faster than the step. One calculator jumped between all these structures, which is the likely cause of any warning on its trajectory's energy.", "known_errors": ["Against 15 barriers of small molecules on Ru, Rh, Ir and NiAl, derived from measurements (three are those of functionals that match molecular beams, one of them RPBE), the mean absolute error was 0.41 eV (46% of the mean size) in rev-vdW-DF2, 0.50 (55%) in r²SCAN+rVV10, 0.35 (39%) in optB88-vdW and 0.16 (18%) in RPBE. On average rev-vdW-DF2 put the 7 from the gas 0.56 eV (77%) too low, the 5 splittings on the surface 0.29 eV (31%) too low and the 3 recombinations 0.28 eV (22%) too high. In rev-vdW-DF2, 29 differences between them of over 0.2 eV (0.87 on average) were 58% off, and 86% had the right sign. So rev-vdW-DF2 missed our pass mark (0.2 eV and 25%, with differences under 50% off and 85% right in sign). RPBE met it. Trends between faces are barely tested. No measured case had a halogen, a precursor or a large ligand, or was on Mo or a silicide.", "In all 26 whole reactions that were checked against tabulated enthalpies (of metal halides, carbonyls and RuO₄), all four methods put the way from the gaseous precursor to the film too far uphill, by a mean 1.6 to 1.9 eV a molecule (47% to 57% of the mean size). Their spread doesn't show this error, and how it's shared among the steps is unknown.", "A random 162 steps were searched again on PET-MAD alone, about three times as hard and from another seed. In rev-vdW-DF2 its top was over 0.1 eV lower (about 14% of a typical barrier) in 24, and that much higher in 11. Only 10 of the lower ones were converged saddles that lead to the products, and those were at most 0.5 eV lower.", "As a test of the program alone, VASP made r²SCAN+rVV10 single points on the same structures for 1099 steps of smaller fragments without spin. Its barriers differed from our DFT code's by a mean 0.004 eV (0.6% of their mean size), and by at most 0.03."], "outcome": "The top is a saddle that was converged on DFT's forces, with a negative curvature along its mode. DFT relaxations from its two sides gave the structures before and after it. Those could stop at 0.05 eV/Å, so either may be a shelf and no true minimum.", "top_above_the_reactants_eV": {"rev-vdW-DF2": 1.99, "r²SCAN+rVV10": 2.15, "optB88-vdW": 1.98, "RPBE": 1.87, "range": "0.28 eV, 14% of their mean size (0.17 eV without RPBE)"}, "top_above_the_free_molecule_eV": {"rev-vdW-DF2": -1.04, "r²SCAN+rVV10": -1.52, "optB88-vdW": -1.27, "RPBE": 0.23, "range": "1.75 eV, 172% of their mean size (0.48 eV without RPBE)", "signs": "differ, but only by RPBE's"}, "reaction_energy_eV": {"rev-vdW-DF2": 1.22, "r²SCAN+rVV10": 1.34, "optB88-vdW": 1.21, "RPBE": 0.99, "range": "0.35 eV, 29% of their mean size (0.13 eV without RPBE)", "signs": "agree"}, "rates": {"about": "By transition-state theory, at kT/h over the highest in free energy of the top and the two sides, with no tunnelling, diffusion or count of equivalent paths. Where two fragments meet, a constant is per site, and is to be multiplied by both coverages. The adsorbate's atoms vibrate harmonically on a rigid slab, with imaginary modes and those under 50 cm⁻¹ raised to that, which understates the entropy of what is loosely bound.", "°C": [200, 300, 400], "forward": {"rev-vdW-DF2_zero_point_change_to_the_top_eV": -0.03, "rev-vdW-DF2_prefactor_over_the_top_at_300_°C_per_s": "1.9e+13", "log10_rate_constant_per_s": {"rev-vdW-DF2": [-7.6, -3.9, -1.3], "r²SCAN+rVV10": [-9.3, -5.3, -2.5], "optB88-vdW": [-7.5, -3.8, -1.2], "RPBE": [-6.3, -2.8, -0.4], "range": [3.0, 2.5, 2.1], "range_without_RPBE": [1.8, 1.5, 1.3]}}, "backward": {"rev-vdW-DF2_zero_point_change_to_the_top_eV": -0.01, "rev-vdW-DF2_prefactor_over_the_top_at_300_°C_per_s": "2.8e+12", "log10_rate_constant_per_s": {"rev-vdW-DF2": [4.4, 5.8, 6.8], "r²SCAN+rVV10": [3.9, 5.4, 6.5], "optB88-vdW": [4.4, 5.8, 6.8], "RPBE": [3.2, 4.9, 6.0], "range": [1.2, 0.9, 0.8], "range_without_RPBE": [0.5, 0.4, 0.3]}}, "from_the_gas": {"about": "Of an ideal gas that is trapped at every collision, and then either leaves or takes this step, on 15 sites a nm².", "collisions_per_site_and_s_at_10_Pa": [7300.0, 6600.0, 6100.0], "log10_chance_per_collision": {"rev-vdW-DF2": [0.0, 0.0, 0.0], "r²SCAN+rVV10": [0.0, 0.0, 0.0], "optB88-vdW": [0.0, 0.0, 0.0], "RPBE": [-7.4, -6.8, -6.4], "range": [7.4, 6.8, 6.4], "range_without_RPBE": [0.0, 0.0, 0.0]}}}, "in_rev-vdW-DF2": {"apart": {"TiF4*": "Ti to 1 N and 4 Ti; F to 1 Ti (×4)", "TiF3*": "Ti to 1 N and 4 Ti; F to 1 Ti (×3)", "F*": "F to 1 Ti"}, "along_the_path": {"before": {"eV_against_the_top_on_the_structures_mesh": -2.01, "parting_Ti1–F2_Å": 1.94, "bonded": "Ti to 1 N and 4 Ti; F to 1 Ti (×4)"}, "top": {"eV_against_the_top_on_the_structures_mesh": 0.0, "parting_Ti1–F2_Å": 3.76, "bonded": "Ti to 1 N and 4 Ti; F to 2 Ti; F to 1 Ti (×3)"}, "after": {"eV_against_the_top_on_the_structures_mesh": -0.71, "parting_Ti1–F2_Å": 5.11, "bonded": "Ti to 1 N and 4 Ti; F to 1 Ti (×4)"}}, "at_the_top": {"bonds_to_the_slab_Å": {"Ti1–N(s)": [1.92], "Ti1–Ti(s)": [2.67, 2.96, 2.99, 3.32], "F2–Ti(s)": [2.2, 2.23], "F3–Ti(s)": [2.25], "F4–Ti(s)": [2.22], "F5–Ti(s)": [2.18]}, "own_bonds_Å": {"Ti1–F3": 1.9, "Ti1–F4": 1.9, "Ti1–F5": 1.88}, "bader_charge_e": -1.08, "bader_charges_e": {"Ti1": 1.85, "F2": -0.76, "F3": -0.74, "F4": -0.73, "F5": -0.71}, "work_function_eV": {"clean": 3.17, "with_it": 3.9}, "d_band_centre_of_the_bonded_atoms_when_clean_eV": 0.79, "largest_move_of_a_slab_atom_Å": 0.2, "wavenumbers_cm-1": "129i 95 113 131 154 174 196 215 232 246 323 336 493 561 569", "structure_Å": "Ti1 0.00 0.00 1.91; F2 -3.74 0.32 1.69; F3 -0.12 -1.88 2.17; F4 -0.78 1.72 2.12; F5 1.84 0.34 2.13; Ti(s) -2.63 -0.52 -0.05; Ti(s) -0.80 2.04 -0.07; Ti(s) 1.78 0.32 -0.05; Ti(s) 0.02 -2.26 -0.05; N(s) -0.41 -0.11 0.04; Ti(s) -4.90 1.10 -0.01"}}, "run_times": ["a search for a fragment's poses with the learned potential PET-MAD (101 atoms): 1,019 s on 16 vCPUs (AMD EPYC).", "a search for a step's saddles with the learned potential PET-MAD (101 atoms): 2,553 s on 16 vCPUs (Intel Xeon).", "rev-vdW-DF2 search for a saddle and its ends in our DFT code, with the learned potential PET-MAD choosing the steps (101 atoms): 743 s on 16 vCPUs (AMD EPYC).", "rev-vdW-DF2 relaxation of a slab in our DFT code (96 atoms): 72 s on 16 vCPUs (Intel Xeon).", "rev-vdW-DF2 single point on a slab in our DFT code, with a search for lower electronic states, 3 runs (96 to 101 atoms): 50 to 317 s each on 16 vCPUs (AMD EPYC, Intel Xeon).", "r²SCAN+rVV10 single point on a slab in our DFT code, with a search for lower electronic states, 2 runs (96 to 101 atoms): 131 to 204 s each on 16 vCPUs (AMD EPYC).", "optB88-vdW single point on a slab in our DFT code, with a search for lower electronic states, 2 runs (96 to 101 atoms): 96 to 105 s each on 16 vCPUs (Intel Xeon).", "RPBE single point on a slab in our DFT code, with a search for lower electronic states, 2 runs (96 to 101 atoms): 47 to 58 s each on 16 vCPUs (AMD EPYC, Intel Xeon).", "searches for saddles and their ends with a learned potential, and not DFT (101 atoms): 26 s on one shared H100.", "rev-vdW-DF2 force constants of an adsorbate by finite differences in our DFT code (101 atoms): 402 s on 16 vCPUs (AMD EPYC)."]}